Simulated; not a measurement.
{"formula": "Sr4CaO5", "space_group": "I4/m", "property": "point defect", "of": {"defect": "O vacancy", "site": ["O", "2b", 0, 0, 0.5]}, "method": {"name": "DD-RSH-CAM supercell at one k-point, with the atoms held where r²SCAN left them after a search in PBEsol, and corrected for its size", "program": "VASP 6.6.1, with our DFT code for the band gap and the permittivities, and pydefect 0.10.1 for the correction", "known_error": "Seven anion vacancies' levels were 0.2 eV from measured ones on average."}, "notes": ["In our tests on nine oxides of Zn, Cd or main-group metals, DD-RSH-CAM's gap was always wider than the measured one, by 0.7 eV on average. So this gap may be too wide, and levels may lie nearer one edge or both than is given.", "The remaining notes are on the crystal's structure and ground state.", "The gap in r²SCAN is typically 20 to 30% too narrow, by our tests."], "caution": "Some of these results are doubtful; see the notes after them.", "structure": {"cell": {"a": 8.044, "c": 5.101}, "sites": [["Sr", "8h", 0.2021, 0.3995, 0], ["Ca", "2a", 0, 0, 0], ["O", "2b", 0, 0, 0.5], ["O", "8h", 0.0952, 0.7102, 0]], "relaxed_in": "r²SCAN", "starting_structure": "a calculated one from the Alexandria database"}, "values": {"host_band_gap_eV": 6.52, "stable_charges": [2, 1, 0], "further_charges_may_be_stable": true, "transition_levels": [{"charges": "+2/+1", "above_valence_band_eV": 3.4, "below_conduction_band_eV": 3.12}, {"charges": "+1/0", "above_valence_band_eV": 4.94, "below_conduction_band_eV": 1.57}]}, "ground_state": {"method": "r²SCAN", "program": "our DFT code", "energy_above_hull_meV_per_atom": 20, "magnetic_order": "none"}, "notes_on_the_results": {"notes": ["Charges from +2 to 0 were calculated, in a supercell of 50 atoms whose images lie 9.5 Å apart. There, at one mean-value k-point, away from Γ, VASP relaxed six defect structures with PBEsol, and then, with r²SCAN, the best at each charge that the defect held. A relaxation stops, often at its first step in the second functional, once it is predicted to gain under 4 meV more in the first or 8 meV in the second, and that gain is counted. One that runs out of steps may have up to 50 meV left. The size correction (after Kumagai and Oba) uses a static permittivity of 18 to 23 by axis. Of two sites it is on the one that is lowest at a charge of +2, by 0.12 eV in PBEsol. Its other charges were started only there, and on another site its levels may differ.", "VASP then ran DD-RSH-CAM on three of the defect's structures and on the perfect cell, with the atoms held. Those are the states that were stable in r²SCAN or might become so, and the hybrid hasn't tested any other charge. The valence-band top is the perfect cell's highest level, moved by r²SCAN's step from its k-point to the true top, and the gap of 6.5 eV is DD-RSH-CAM's by our DFT code. DD-RSH-CAM's share of exact exchange falls from 100% at short range to 28% at long range, which is the inverse of the crystal's electronic permittivity, and is half way between at 0.3 Å.", "As the Fermi level rises through the gap, the defect's charge goes from +2 to +1, then 0. (+2/+1) lies 3.40 eV above the valence-band top and 3.12 eV below the conduction-band bottom. (+1/0) lies 4.94 eV above the valence-band top and 1.57 eV below the conduction-band bottom. No negative state was found to be stable in the gap.", "Counting from the valence-band top, the study from r²SCAN's energies, in HSE06's gap of 4.9 eV, has (+2/+1) at 2.43 eV; (+1/0) at 4.01 eV. That puts (+2/+1) 2.45 eV and (+1/0) 0.88 eV below HSE06's conduction-band bottom.", "At a charge of +2, its 4 nearest Sr (at first 2.53 Å away) move about 0.15 Å outwards, and its 2 nearest Ca (at first 2.55 Å away) move about 0.3 Å outwards. At a charge of +1, with one unpaired electron and 64% of the atoms' spin on four Sr and two Ca, its 4 nearest Sr (at first 2.53 Å away) move about 0.1 Å outwards, and its 2 nearest Ca (at first 2.55 Å away) move about 0.2 Å outwards. At a charge of 0, its 4 nearest Sr (at first 2.53 Å away) move about 0.05 Å outwards, and its 2 nearest Ca (at first 2.55 Å away) move about 0.1 Å outwards.", "No run was made at a negative charge, since the search stops where PBEsol shows no level of the defect's own for more electrons, so such a state isn't ruled out."]}, "run_times": {"this_property": ["Our DFT code, r²SCAN DFPT permittivity and Born charges with their ground state (10 atoms, 48 k-points, further k-points of its own for the field's response): 18 s on 4 vCPUs (AMD EPYC).", "Our DFT code, RPA@r²SCAN dielectric matrix at one q-point with its ground state (10 atoms, 3 k-points, 688 empty bands, 150 eV screening cutoff): 10 s on 16 vCPUs (AMD EPYC).", "Our DFT code, DD-RSH-CAM single point (10 atoms, 45 k-points): 19 s on 16 vCPUs (AMD EPYC).", "Our DFT code, DD-RSH-CAM's screened stand-in single point with band energies (10 atoms, 45 k-points, bands at 2 k-points): 32 s on 16 vCPUs (AMD EPYC).", "Our DFT code, r²SCAN single point (10 atoms, 48 k-points): 6 s on 4 vCPUs (AMD EPYC).", "Our DFT code, HSE06 single point with band energies (10 atoms, 45 k-points, bands at 2 k-points): 27 s on 16 vCPUs (AMD EPYC).", "Our DFT code, r²SCAN single point with band energies (10 atoms, 6×6×6 k-mesh, bands at 4 k-points): 10 s on 4 vCPUs (AMD EPYC).", "Our DFT code, r²SCAN DFPT Γ-point phonons, permittivity and Born charges with their ground state (10 atoms, 48 k-points, further k-points of its own for the field's response): 15 s on 16 vCPUs (AMD EPYC).", "pydefect, finite-size charge corrections, 8 runs: 2 s each on 4 vCPUs, summing to 16 s.", "Its runs, timed or not, include those on the perfect crystal, and the semilocal search for the defect's structures."]}}